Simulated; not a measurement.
{"formula": "Zr3Ir2CuAl3", "space_group": "P-62m", "property": "orbital make-up of the electronic states", "method": {"name": "r²SCAN, with Löwdin's projections of the states", "program": "our DFT code", "known_error": "In our tests on 61 crystals, our DFT code and VASP agreed within 0.05 eV on a centre and 1 point on a share nine times in ten, but another choice of orbitals often changes a share by 10 to 60% of itself, and typically moves a centre by 0.1 eV, or by 0.3 for an early metal's d and 0.7 for a metal's p."}, "notes": ["Our DFT code projects the states on free atoms' orbitals, made orthogonal by Löwdin's method, and our own script averages over energy, so counts and shares are approximate.", "A shell's centre is the mean energy of the middle 80% of its filled states, over all its element's atoms, and its marks are the means around their 10% and 90% points. Its count includes its share of the bonds, so a formally empty shell has one too.", "Energies are from the Fermi level, and states are counted down to −12 eV, or −17 for Zr 4d and Al 3p. A shell may have gaps between its marks, so its centre is a mean and needn't be a level. Weight in a distant band can pull a mark far out, and the centre too.", "Densities of states are of both spins, and are converged to about 5%, except beside narrow peaks and in dips. Those at the Fermi level are averaged over about 0.1 eV, so beside a steep edge they take in its tail.", "The rest of the states lies in shells that aren't named, such as most elements' outer s, or in no orbital, as between the atoms. Most metals' empty p shells aren't projected on, so their neighbours' counts and shares take in part of that weight.", "These states are calculated without spin–orbit coupling, which would split Ir 5d."], "structure": {"cell": {"a": 7.158, "c": 3.465}, "sites": [["Zr", "3f", 0.4053, 0, 0], ["Ir", "2d", "1/3", "2/3", 0.5], ["Cu", "1a", 0, 0, 0], ["Al", "3g", 0.7466, 0, 0.5]], "relaxed_in": "r²SCAN", "starting_structure": "a calculated one from the Open Quantum Materials Database"}, "values": {"filled_shells": {"Zr 4d": {"electrons_per_atom": 3.0, "centre_eV": -2.82, "lower_mark_eV": -5.5, "upper_mark_eV": -0.6}, "Ir 5d": {"electrons_per_atom": 8.0, "centre_eV": -3.27, "lower_mark_eV": -4.6, "upper_mark_eV": -1.5}, "Cu 3d": {"electrons_per_atom": 9.7, "centre_eV": -4.13, "lower_mark_eV": -4.9, "upper_mark_eV": -3.3}, "Al 3p": {"electrons_per_atom": 2.4, "centre_eV": -3.23, "lower_mark_eV": -6.5, "upper_mark_eV": -0.7}}, "states_at_the_fermi_level_per_eV_per_atom": 0.34, "mean_states_per_eV_per_atom_in_ranges_from_the_fermi_level": {"−1.5 to 0 eV": 0.55, "−0.3 to 0 eV": 0.41, "0 to 0.3 eV": 0.24, "0 to 1.5 eV": 0.57}, "shares_at_the_fermi_level_percent": {"Zr 4d": 41, "Ir 5d": 26, "Al 3p": 18, "Cu 3d": 2, "the rest": 13}, "states_at_the_fermi_level_per_eV_per_atom_of_its_element": {"Zr 4d": 0.43, "Ir 5d": 0.4, "Cu 3d": 0.053, "Al 3p": 0.19}}, "ground_state": {"method": "r²SCAN", "program": "our DFT code", "energy_above_hull_meV_per_atom": 43, "magnetic_order": "none"}, "notes_on_the_results": {"notes": ["Within 1.5 eV of the Fermi level the density of states, per eV and atom and averaged over about 0.1 eV, is highest (0.88) at +1.40 eV. Within 1.5 eV of the Fermi level it is lowest (0.22) at +0.20 eV."]}, "run_times": {"this_property": ["Our DFT code, r²SCAN single point with density of states (9 atoms, 360 k-points, 2,299-point k-mesh for the density of states): 23 s on 16 vCPUs (AMD EPYC)."]}}